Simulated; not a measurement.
{"formula": "Dy3Se4", "space_group": "I-43d", "property": "electric field gradients and quadrupole couplings", "method": {"name": "r²SCAN", "program": "our DFT code", "known_error": "In our tests on 74 crystals, 83 quadrupole couplings of various elements lay typically 10% from the measured ones, and within 25% four times in five, though small ones can be far off."}, "notes": ["The gradients are for atoms at rest. Vzz is the tensor's principal value of largest size.", "In our tests on five metals of lanthanides with 4f in the core, each relaxed in both codes, our DFT code's and VASP's gradients at atoms other than the lanthanide and Pt differed by up to a quarter, and small ones and their asymmetries by more.", "The remaining notes are on the crystal's structure and ground state.", "A real form can lie above another if it is made at high pressure or temperature. DFT can also misrank two forms, as r²SCAN puts rutile above anatase, and hcp Co above bcc.", "Dy is calculated as trivalent, with its 4f electrons held in the core, so their moment and levels are left out. Its PAW file is pslibrary's, regenerated with an added f projector that was set by agreement with VASP."], "values": {"sites": {"Dy": {"Vzz_1e21_V_per_m2": null}, "Se": {"Vzz_1e21_V_per_m2": 3.31, "asymmetry": 0.0, "Vzz_axis": "along ⟨111⟩"}}}, "structure": {"cell": {"a": 8.655}, "sites": [["Dy", "12a", 0.375, 0, 0.25], ["Se", "16c", 0.0705, 0.0705, 0.0705]], "relaxed_in": "r²SCAN", "starting_structure": "a calculated one from the Materials Project"}, "ground_state": {"method": "r²SCAN", "program": "our DFT code", "energy_above_hull_meV_per_atom": 124, "magnetic_order_without_4f_moments": "none"}, "notes_on_the_results": {"notes": ["In 10²¹ V/m², Vzz comes out as +11.3 (asymmetry 0.00) at Dy. That isn't given as a value, since the 4f electrons are frozen as a round shell, which leaves out their own gradient.", "Among the atoms of Se, Vzz lies along 4 different directions.", "By Löwdin's projections, Se's p orbital along the axis of Vzz holds 1.54 electrons, and the two across it 1.57 each on average. These counts move charge from anions to cations, so they compare only between sites with like neighbours, and to about 0.03 electron. In our tests an imbalance of under 0.2 electron followed the gradient poorly.", "The remaining notes are on the crystal's structure and ground state.", "The crystal lies 124 meV per atom above another structure of this formula, one built by analogy with a form of Dy₃Se₂S₂, in space group C2/m."]}, "run_times": {"this_property": ["Our DFT code, r²SCAN single point with electric field gradients (14 atoms, 9×9×9 k-mesh): 13 s on 16 vCPUs (AMD EPYC).", "Our DFT code, r²SCAN single point with electric field gradients (14 atoms, 7×7×7 k-mesh): 27 s on 4 vCPUs (AMD EPYC).", "Our DFT code, r²SCAN single point (14 atoms, 7×7×7 k-mesh): 34 s on 4 vCPUs (AMD EPYC).", "Together these used 7.5 vCPU-minutes."]}}